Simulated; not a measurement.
{"material": "A free film of α-PbO₂-type (Pbcn) GeO2 with (100) faces, 8 layers of cations thick, at its crystal's own lattice, bare", "series": ["A free film of a compound in the phase α-PbO₂-type (Pbcn) with (100) faces, 8 layers of cations thick, at its crystal's own lattice, bare. What changes is the compound.", "A free film of α-PbO₂-type (Pbcn) GeO2 with (100) faces, at its crystal's own lattice, bare. What changes is the thickness."], "method": "Plane-wave PAW DFT in VASP 6.6.1, with static nuclei and a 600 eV cutoff, on a neutral periodic film of Ge16O32 with 14 Å of vacuum and a dipole correction. It was cut from the crystal's r²SCAN+rVV10 structure (indexed on a cell of 4.305, 5.324 and 4.773 Å at 90.0°, 90.0° and 90.0°), with a face of 4.773 × 5.324 Å at 90.0°. Energies are on a 2×3 k-mesh that is shifted off Γ. Levels are on a 4×4 one with Γ, which can miss a band's edge, and so are HSE06's energies, as differences from r²SCAN+rVV10's. One-shot HSE06 is HSE06's energy and levels on r²SCAN+rVV10's orbitals, without self-consistency. There is no vibrational energy, substrate or electrode. The learned potential PET-MAD, with an electrostatic term of ours, relaxed 173 arrangements of a face on 1 cut between the layers of cations, with the inside held, and then 10 whole films. With its steps, r²SCAN+rVV10 relaxed 1 structure. No larger cell was searched, and no other phase unless the film fell into it. Every atom was free, with no symmetry. The other functionals' values are single points on that structure and on its crystal's. By our own marks, a film keeps its phase if at most a twentieth of its middle layers' bonds break, as few are new, and as vectors they lie within 0.35 Å of the crystal's on average. A bond that moves by over 1.2 Å counts as broken.", "known_errors": ["r²SCAN+rVV10's bare surface energies, as means over Wulff shapes, against 17 measured on oxides, nearly all by calorimetry on powders: 28% off on average (our mark is 25%), and 7 are too large in size; the changes between them are 79% off (mark 50%), and 37 of 49 go the right way. This missed our marks. The measurements disagree too: monoclinic ZrO2 has 3.45 J/m² by its heat of solution (Radha et al., 2009), and 1.93 by that of adsorbing water (Drazin and Castro, 2015).", "r²SCAN+rVV10's shifts of the outer atoms, against 18 from diffraction on TiO2, Al2O3, MgO and ZnO: 64% off on average (our mark is 40%), and 12 are too large in size; 16 of 18 have the right sign. This missed our marks.", "The crystals' ionisation energies in HSE06, one-shot or self-consistent, against 9 from photoemission on oxides and GaN: 7% off on average (our mark is 10%), and 3 are too large in size; the changes between them are 71% off (mark 50%), and 24 of 27 go the right way. This missed our marks.", "A search with twice the effort, from another seed, found a lower form, by over 0.02 J/m², in 0 of 40 bare films that keep their phase. The largest gain was 0.00 J/m², or 0% of their mean surface energy.", "The records give the forms so found, but a film with no such start may have missed as much.", "In PBEsol, Quantum ESPRESSO's energies for each area differ from VASP's by 1.1% on average, in 82 of our bare films.", "On average over the 15 of our bare GeO2 films that had both, one-shot HSE06 differs from self-consistent HSE06 by 0.5% in the energy for each area, +0.01 eV (+0.1%) in the ionisation energy and -0.02 eV (-0.6%) in the gap."], "thickness_at_the_crystal's_density_nm": 1.72, "r²SCAN+rVV10_phase": "Of the 60 bonds that its middle has as cut, it has broken 0, and it has made 0 new. As vectors they lie 0.02 Å from the crystal's. The coordination there is 6.0. So it keeps its phase.", "energies": {"about": "The film's energy over that of its crystal, for the area of its two faces, so it's their mean.", "surface_energy_J_per_m2": {"r²SCAN+rVV10": 2.104, "r²SCAN": 1.813, "PBEsol": 1.633, "LDA": 1.916, "one-shot HSE06": 1.642, "spread_as_percent_of_the_main_value": 22}, "the_compound's_usual_phase": "rutile (P4₂/mnm)", "the_film's_energy_over_that_phase's_crystal_meV_per_cation": {"r²SCAN+rVV10": 516.8, "r²SCAN": 468.3, "PBEsol": 421.7, "LDA": 471.1, "one-shot HSE06": 440.6}, "its_own_crystal's_part_of_that_meV_per_cation": {"r²SCAN+rVV10": 99.7, "r²SCAN": 108.8, "PBEsol": 98.0, "LDA": 91.3, "one-shot HSE06": 115.0}}, "r²SCAN+rVV10_stress": {"about": "The film's stress beyond its crystal's, as the mean of its two faces. It's positive where a face would shrink, and x is along the cell's first axis.", "surface_stress_N_per_m": {"xx": -4.39, "yy": -1.81, "xy": 0.0}}, "levels_eV": {"the_top's_vacuum_over_the_bottom's": {"r²SCAN+rVV10": 0.0, "r²SCAN": 0.0, "PBEsol": 0.0, "LDA": 0.0}, "about_the_edges": "Against the vacuum beside each face. The film's own edges are its last filled and first empty levels, wherever in the film they lie. The crystal's edges are those of the bulk, placed by the mean potential at the middle layers' cations, so they leave out surface states and confinement.", "the_film's_own_edges": {"r²SCAN+rVV10": {"top": {"ionisation_energy": 8.78, "electron_affinity": 6.38}, "bottom": {"ionisation_energy": 8.78, "electron_affinity": 6.38}, "gap": 2.4}, "one-shot HSE06": {"top": {"ionisation_energy": 9.66, "electron_affinity": 6.07}, "bottom": {"ionisation_energy": 9.66, "electron_affinity": 6.07}, "gap": 3.58}}, "the_crystal's_edges": {"r²SCAN+rVV10": {"top": {"ionisation_energy": 9.25, "electron_affinity": 6.47}, "bottom": {"ionisation_energy": 9.26, "electron_affinity": 6.47}, "gap": 2.78}, "one-shot HSE06": {"top": {"ionisation_energy": 10.09, "electron_affinity": 6.15}, "bottom": {"ionisation_energy": 10.09, "electron_affinity": 6.15}, "gap": 3.94}}}, "r²SCAN+rVV10_structure": {"about": "Coordinations are Hoppe's effective ones, with their weighted bond lengths. An anion's charge is Bader's, with its hydrogens'. A face's anions are those down to 1.2 Å under its outer layer of cations.", "space_group_within_0.05_A": "Pca2_1", "its_cut_leaves_two_like_faces": true, "the_crystal": {"coordination": 6.0, "bond_A": 1.89, "bader_charge_e": 2.59, "anions": ["8 O on 3 cations at 1.89 Å, -1.29 e"]}, "layers_of_cations_from_the_top": {"coordination": [4.8, 5.9, 6.0, 6.0, 6.0, 6.0, 5.9, 4.8], "bond_A": [1.836, 1.885, 1.891, 1.89, 1.89, 1.891, 1.885, 1.836], "bader_charge_e": [2.46, 2.58, 2.58, 2.59, 2.59, 2.58, 2.58, 2.46]}, "spacings_between_them_A": [2.116, 2.148, 2.155, 2.152, 2.155, 2.148, 2.116], "their_changes_from_the_crystal's_percent": [-1.7, -0.2, 0.1, 0.0, 0.1, -0.2, -1.7], "each_face's_anions_and_any_foreign_ones_inside": {"top": ["2 O on 2 cations at 1.79 Å, -1.16 e", "4 O on 3 cations at 1.89 Å, -1.29 e"], "bottom": ["2 O on 2 cations at 1.79 Å, -1.16 e", "4 O on 3 cations at 1.89 Å, -1.29 e"]}, "cell_A": [[4.773, 0.0, 0.0], [0.0, 5.324, 0.0], [0.0, 0.0, 31.1]], "fractional_positions": {"O": "0.5656 0.4077 0.7744; 0.0658 0.5974 0.7744; 0.9301 0.3712 0.7080; 0.4302 0.6328 0.7079; 0.4179 0.1191 0.7069; 0.9179 0.8849 0.7069; 0.0753 0.1121 0.6404; 0.5754 0.8915 0.6404; 0.5754 0.3872 0.6362; 0.0755 0.6162 0.6362; 0.9172 0.3881 0.5717; 0.4173 0.6147 0.5717; 0.9163 0.8879 0.5667; 0.4163 0.1148 0.5667; 0.5749 0.8885 0.5024; 0.0748 0.1138 0.5024; 0.0748 0.6138 0.4976; 0.5748 0.3885 0.4976; 0.9160 0.3876 0.4333; 0.4161 0.6145 0.4333; 0.4169 0.1144 0.4282; 0.9169 0.8877 0.4282; 0.0750 0.1155 0.3638; 0.5750 0.8866 0.3638; 0.0748 0.6114 0.3596; 0.5748 0.3907 0.3596; 0.4172 0.6182 0.2931; 0.9172 0.3839 0.2931; 0.9294 0.8702 0.2920; 0.4294 0.1320 0.2920; 0.5650 0.9062 0.2256; 0.0649 0.0957 0.2256", "Ge": "0.7674 0.6181 0.7410; 0.2674 0.3863 0.7410; 0.7440 0.1499 0.6730; 0.2440 0.8538 0.6729; 0.7471 0.6580 0.6039; 0.2472 0.3451 0.6039; 0.7457 0.1588 0.5346; 0.2457 0.8437 0.5346; 0.2456 0.3436 0.4654; 0.7456 0.6586 0.4654; 0.2468 0.8446 0.3961; 0.7468 0.1576 0.3961; 0.2434 0.3530 0.3270; 0.7434 0.6491 0.3270; 0.2667 0.8851 0.2590; 0.7667 0.1170 0.2590"}}, "run_times": ["a crystal's r²SCAN+rVV10 relaxation in VASP, with steps from PET-MAD, 2 runs (6 to 12 atoms): 347 to 884 s each on 16 vCPUs (AMD EPYC).", "a search of the faces with the learned potential PET-MAD, 2 runs (48 atoms): 84 to 133 s each on 16 vCPUs (AMD EPYC, Intel Xeon).", "a film's r²SCAN+rVV10 relaxation in VASP, with steps from PET-MAD (48 atoms): 1,199 s on 16 vCPUs (AMD EPYC).", "a film's single points in VASP, in r²SCAN+rVV10, r²SCAN, PBEsol and the LDA, with Bader's charges by critic2 (48 atoms): 1,364 s on 16 vCPUs (AMD EPYC).", "a film's one-shot HSE06 single point in VASP, after one in r²SCAN+rVV10 (48 atoms): 1,421 s on 32 vCPUs (AMD EPYC).", "a crystal's single points in VASP, in r²SCAN+rVV10, r²SCAN, PBEsol and the LDA, with Bader's charges by critic2 (12 atoms): 358 s on 8 vCPUs (Intel Xeon).", "a crystal's one-shot HSE06 single point in VASP, after one in r²SCAN+rVV10, 3 runs (6 to 12 atoms): 287 to 1,395 s each on 16 vCPUs (AMD EPYC, Intel Xeon).", "a crystal's single points in VASP, in r²SCAN+rVV10, r²SCAN, PBEsol and the LDA, with Bader's charges by critic2, 2 runs (6 to 12 atoms): 267 to 441 s each on 16 vCPUs (AMD EPYC)."]}